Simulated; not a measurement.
{"formula": "ScNi2", "space_group": "Fd-3m", "property": "relaxed structure and ground state", "method": {"name": "r²SCAN0", "program": "dft", "in_general": "The crystal is relaxed with density functional theory in a plane-wave PAW code, using r²SCAN0, a hybrid of r²SCAN with a quarter of exact exchange, with spin. DFT starts from a learned potential's guess (PET-MAD or PET-OMat) where that lies near the starting structure, and from the starting structure too where the guess goes far. A few collinear magnetic orders are tried wherever a moment survives, and the relaxation keeps the starting symmetry unless such an order lowers it. All this is at 0 K, for perfectly ordered crystals, without zero-point energy, spin–orbit coupling, a Hubbard U or long-range dispersion forces. Here r²SCAN relaxes each crystal first and searches its magnetic orders. r²SCAN0 then relaxes it again on a coarser k-mesh, and its energy is corrected to the usual mesh by the change that r²SCAN shows between the two. In HSE06, where we tested it, that leaves an error of about 2 meV per atom in an insulator, and up to 20 in a metal. Where both functionals give a crystal no moments and a gap of over 0.15 eV, and r²SCAN shows that the coarser mesh displaces its structure, that is corrected in the same way.", "caveats": ["Elemental Ni's magnetic order and energy are in doubt, since its d orbitals have several states. In our tests in HSE06, a ferromagnet of lower symmetry lay 0.05 eV per atom below the cubic one that was compared.", "In a magnetic alloy or element, r²SCAN0 has several states of the d orbitals, and one of lower symmetry may lie below this one. In our tests in HSE06 one did in four of eight such metals, by 0.04 to 0.21 eV per atom."]}, "notes": ["In a magnetic alloy or element, r²SCAN0 has several states of the d orbitals, and one of lower symmetry may lie below this one. In our tests in HSE06 one did in four of eight such metals, by 0.04 to 0.21 eV per atom.", "r²SCAN0 began from r²SCAN's result, and ran on a coarser k-mesh. Its energy is corrected to the usual mesh by the change that r²SCAN shows between the two, which in a metal leaves it uncertain by 5 to 20 meV per atom.", "Elemental Ni's magnetic order and energy are in doubt, since its d orbitals have several states. In our tests in HSE06, a ferromagnet of lower symmetry lay 0.05 eV per atom below the cubic one that was compared."], "structure": {"origin_choice": 2, "cell": {"a": 6.911}, "sites": [["Sc", "8a", 0.125, 0.125, 0.125], ["Ni", "16d", 0.5, 0.5, 0.5]], "relaxed_in": "r²SCAN0", "starting_structure": "a measured one from the Crystallography Open Database", "before_relaxation": {"space_group": "Fd-3m", "origin_choice": 2, "cell": {"a": 6.906}, "sites": [["Sc", "8a", 0.125, 0.125, 0.125], ["Ni", "16d", 0.5, 0.5, 0.5]]}}, "values": {"volume_Å3_per_atom": 13.75, "density_g_per_cm3": 6.53, "formation_energy_eV_per_atom": -0.324, "band_gap_eV": 0.0, "magnetic_order": "ferrimagnetic", "net_spin_moment_μB_per_formula_unit": 0.05, "largest_atomic_spin_moment_μB": 0.64}, "measured": ["Measured at an unlisted temperature: a = 6.906 Å (Izvestiya Akademii Nauk SSSR, Metally, page 203, 1984; COD 1522484). The relaxed volume is 0.2% larger."], "notes_on_the_results": {"notes": ["Relaxed ScNi₂: space group Fd-3m, 6 atoms in the primitive cell, 13.75 Å³ per atom, 6.53 g/cm³", "Neighbours: Sc has 12 Ni at 2.87 Å and 4 Sc at 2.99 Å. Ni has 6 Ni at 2.44 Å and 6 Sc at 2.87 Å [icosahedron].", "Formation energy: −0.324 eV per atom, from hcp Sc (space group P6_3/mmc, ferromagnetic in the lowest state that our search found in r²SCAN0, unlike the real metal) and fcc Ni (space group Fm-3m, antiferromagnetic in the lowest state that our search found in r²SCAN0, unlike the real metal).", "Magnetism: ferrimagnetic, with a net moment of 0.05 μB per formula unit (μ₀M = 0.013 T). Spins are parallel out to 2.44 Å, and opposed in all of the Ni–Sc pairs at 2.87 Å and in none of the Sc–Sc pairs at 2.99 Å. The moments within atomic spheres, whose radii are about 0.4 of each atom's shortest bond and so grow with it, are Sc −0.52, Ni 0.64 μB. r²SCAN gives smaller moments or none. These came from a start with parallel high spins in r²SCAN0, which ended 64 meV per atom below its run from r²SCAN's state, before any atom moved. Opposed spins of that size weren't tried, so they may lie lower.", "r²SCAN had relaxed the crystal to 13.38 Å³ per atom.", "Band gap (r²SCAN0): none, so it is a metal."]}, "run_times": {"this_calculation": ["r²SCAN single point, 9 runs (6 atoms): from 4 s (432 k-points, light settings) to 8 s (10×10×10 k-mesh, spin-polarised) on 4 vCPUs (AMD EPYC), summing to 46 s.", "r²SCAN relaxation, 2 runs (6 atoms, 8×8×8 k-mesh, spin-polarised, 4 steps): 9 to 10 s each on 4 vCPUs (AMD EPYC).", "r²SCAN0 single point, 3 runs (6 atoms, 5×5×5 k-mesh): from 53 s (spin-polarised) to 65 s on 16 vCPUs (AMD EPYC), summing to 2.9 min.", "r²SCAN0 relaxation (6 atoms, 5×5×5 k-mesh, spin-polarised, 4 steps): 3.7 min on 16 vCPUs (Intel Xeon).", "Together these used 1.8 vCPU-hours."]}}